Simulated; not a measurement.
{"material": "amorphous Si₇₁Ba₁₉P₁₀ oxide", "nominal_atomic_percent": {"Ba": 6.64, "O": 65.03, "P": 3.5, "Si": 24.83}, "how_its_cells_were_made": "The learned potential PET-MAD-S 1.6 cooled 6 melts of about 101 atoms (starting temperature 3800 to 4500 K) at 83 to 99 K/ps, with its pressure corrected to DFT's, to 45% of their starting temperature, and then to 300 K in a few ps. VASP, in r²SCAN+rVV10 without spin, then relaxed each glass's atoms and volume at 0 K. Springs kept the hot anions from pairing. So fast a quench leaves more disorder than a real glass has, and the composition may really crystallise or unmix.", "cell": "Number 6 of 6. One cell's values scatter about the glass's.", "atoms_in_the_cell": {"Ba": 7, "O": 67, "P": 4, "Si": 25}, "structure": {"method": "A learned potential's quench, last relaxed in r²SCAN+rVV10 by our DFT code.", "cubic_cell_side_angstrom": 11.426, "positions_angstrom": {"Ba": [[3.79, 0.6, 4.52], [7.81, 10.13, 2.63], [5.95, 8.13, 7.04], [4.61, 7.34, 3.05], [4.37, 4.24, 5.67], [11.37, 1.35, 6.08], [7.25, 3.39, 0.52]], "O": [[11.24, 3.18, 10.57], [7.13, 0.97, 7.48], [3.91, 6.98, 5.91], [2.09, 4.08, 9.82], [1.37, 8.84, 9.9], [7.63, 5.32, 9.55], [10.1, 2.98, 1.53], [3.69, 0.36, 1.53], [10.51, 1.86, 3.76], [4.66, 5.98, 0.8], [7.9, 0.66, 9.83], [1.04, 3.95, 3.83], [6.16, 5.58, 4.39], [7.33, 10.24, 0.19], [5.66, 7.0, 10.08], [10.23, 8.36, 5.62], [3.56, 0.17, 7.88], [3.17, 2.81, 3.24], [8.11, 3.55, 4.75], [10.83, 4.25, 5.68], [5.32, 10.35, 2.94], [2.99, 5.31, 3.15], [1.67, 3.92, 1.46], [1.45, 1.81, 8.72], [1.47, 10.87, 5.21], [0.03, 3.93, 8.1], [10.66, 6.32, 7.23], [2.24, 7.18, 7.98], [1.46, 8.04, 5.63], [8.02, 8.01, 9.87], [9.63, 7.09, 1.57], [1.76, 5.47, 5.95], [6.23, 10.49, 5.89], [6.43, 3.19, 3.12], [8.19, 0.8, 4.94], [10.18, 0.46, 1.65], [2.84, 9.79, 3.14], [10.0, 8.55, 8.25], [11.42, 6.43, 4.2], [0.8, 10.5, 0.46], [8.9, 4.35, 7.46], [0.51, 7.75, 0.67], [3.72, 9.17, 8.87], [6.16, 4.69, 7.41], [8.12, 5.14, 2.59], [9.52, 1.52, 8.09], [0.81, 1.78, 0.82], [0.28, 9.05, 3.56], [3.97, 2.64, 8.69], [5.73, 10.68, 9.36], [6.08, 1.72, 5.15], [7.25, 7.71, 2.65], [3.46, 0.09, 10.4], [8.15, 7.22, 6.86], [8.26, 1.7, 2.61], [3.21, 6.96, 10.34], [1.01, 0.09, 2.81], [4.05, 9.1, 0.86], [11.13, 5.07, 0.75], [10.31, 9.32, 10.71], [4.55, 4.82, 10.05], [7.47, 6.21, 0.43], [3.81, 2.59, 11.33], [7.5, 2.89, 9.0], [10.22, 6.77, 10.39], [2.65, 2.15, 6.39], [5.78, 0.98, 11.34]], "P": [[8.11, 1.51, 8.55], [2.33, 3.99, 2.87], [9.82, 1.77, 2.47], [4.49, 6.22, 10.79]], "Si": [[0.79, 3.21, 9.31], [7.47, 4.41, 8.19], [7.27, 6.67, 10.34], [8.11, 6.63, 1.9], [1.39, 10.25, 3.75], [7.43, 2.17, 4.15], [4.12, 10.73, 9.15], [7.18, 4.55, 3.8], [6.9, 0.47, 5.93], [2.39, 6.95, 6.36], [4.04, 10.19, 1.98], [4.14, 1.0, 0.13], [0.56, 5.07, 4.89], [0.43, 0.35, 1.36], [0.43, 9.1, 11.2], [10.78, 6.59, 0.52], [9.66, 7.6, 6.96], [2.89, 1.68, 7.88], [2.61, 8.06, 9.27], [0.19, 3.42, 0.75], [10.41, 4.74, 7.18], [0.11, 7.96, 4.74], [6.69, 11.21, 10.6], [9.64, 8.18, 9.78], [3.58, 3.5, 10.0]]}}, "density": {"method": "The volume that VASP's r²SCAN+rVV10 gave after the learned potential's quench.", "known_error": "It was 4% from the measured density (root mean square) in 45 oxide glasses and dense films.", "g_per_cm3": 3.18}, "thermal_conductivity": {"method": "Calculated by the harmonic theory of Allen and Feldman, in r²SCAN+rVV10 without spin, by our plane-wave PAW DFT code. That relaxed the cell's atoms again at its volume, to 0.003 eV/Å, and found its force constants by perturbation theory, at 500 eV and Γ. They were interpolated to 4×4×4 wavevectors, with the long-ranged forces of the Born charges. A mode's diffusivity sums its couplings to the others by the heat flux, and we gave that sum's delta function a Gaussian's standard deviation of 1.4 meV, which is four spacings of the lower half of the modes. The modes have Bose–Einstein statistics, and the structure is frozen at every temperature. Anharmonicity, the long free paths of sound waves, any electrons' heat and a film's interfaces are left out.", "known_error": "It usually reads low, and it failed its check on films. For about 55 bulk oxide glasses at room temperature, it gave a median 0.8 of the measured value, and 0.65 to 1.1 for eight in ten. About a quarter of those were measured as diffusivities, which we multiplied by our own heat capacities. For 19 oxide and nitride films the median was 0.8 too, but that range was 0.5 to 1.6, and it predicted the changes between one laboratory's films no better than assuming none. In–Zn and In–Ga–Zn oxides read 0.45 to 0.75, and no oxide of Hf or Zr could be checked. Other temperatures are nearly unchecked, and the cold values can be much lower still, as Si₃N₄'s was at 100 K.", "cautions": ["Some of these results are doubtful; see the notes after them."], "at_300_k_w_per_m_k": 0.619, "along_x_y_and_z_at_300_k_w_per_m_k": [0.552, 0.705, 0.599], "by_temperature_w_per_m_k": {"100 K": 0.327, "150 K": 0.435, "200 K": 0.514, "250 K": 0.573, "300 K": 0.619, "400 K": 0.683, "500 K": 0.725, "600 K": 0.752}, "notes_on_the_results": {"cautions": ["In this cell, some interpolated modes away from Γ are imaginary, and are left out."]}}, "dielectric_response": {"method": "Perturbation theory in r²SCAN+rVV10 by our DFT code, on a shifted 2×2×2 mesh, with the ions' part from the harmonic modes at Γ. One soft mode can dominate that part in a cell.", "known_error": "These weren't themselves checked against measurements. In 356 oxide cells both constants were a median 2% above those of a method in VASP, whose static constant erred by about 25% against measured oxides. That one was 1.6 to 1.8 times too high for five of nine films with much La or Zr, and only 0.4 to 0.6 of the four highest measured constants, those of Nb₂O₅, SrTa₂O₆, LaLuO₃ and a bismuth borate.", "electronic_dielectric_constant": 2.49, "static_dielectric_constant": 7.81, "mean_born_charges_e": {"Ba": 2.63, "O": -1.67, "P": 3.51, "Si": 3.18}}, "run_times": ["r²SCAN+rVV10 relaxation, perturbation theory with a field and Allen–Feldman sums in our DFT code (103 atoms): 517 s on 16 vCPUs (AMD EPYC)."]}